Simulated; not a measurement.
{"formula": "MoO3", "space_group": "P6_3/m", "property": "point defect", "of": {"defect": "Mo vacancy"}, "method": {"name": "r²SCAN supercell at one k-point, searched from several starting structures in PBEsol, corrected for its size, and set against HSE06's band edges", "program": "VASP 6.6.1, with our DFT code for the band edges and the permittivity, and pydefect 0.10.1 for the correction"}, "notes": ["Charges from +2 to −6 were calculated, in a supercell of 72 atoms whose images lie 10.7 Å apart. There, at one mean-value k-point, away from Γ, VASP relaxed 69 defect structures with PBEsol, and then, with r²SCAN, the best at each charge that the defect held. A relaxation stops, often at its first step in the second functional, once it is predicted to gain under 4 meV more in the first or 8 meV in the second, and that gain is counted. One that runs out of steps may have up to 50 meV left. The size correction (after Kumagai and Oba) uses a static permittivity of 7.7 to 15.1 by axis.", "Each charge's spin was chosen at a k-point that splits degenerate levels, and in PBEsol unless another came close there, so a higher one may be the true one. Only the nearest neighbours are listed, so longer bonds may be left out.", "The remaining notes are on the crystal's structure and ground state.", "In a wide-gap oxide of Ti, V, Nb, Ta, Mo or W, the gap in r²SCAN is typically 0 to 15% below the measured edge of absorption, by our tests."], "caution": "Some of these results are doubtful; see the notes after them.", "values": {"stable_charges": null, "transition_levels": null, "formation_energy_with_fermi_level_at_valence_band_top_eV": null, "formation_energy_with_fermi_level_in_mid_gap_eV": null}, "structure": {"cell": {"a": 10.745, "c": 3.692}, "sites": [["Mo", "6h", 0.1086, 0.461, 0.25], ["O", "6h", 0.0141, 0.2818, 0.25], ["O", "6h", 0.2153, 0.7155, 0.25], ["O", "6h", 0.5013, 0.422, 0.25]], "relaxed_in": "r²SCAN", "starting_structure": "a calculated one from the Open Quantum Materials Database"}, "ground_state": {"method": "r²SCAN", "program": "our DFT code", "energy_above_hull_meV_per_atom": 45, "magnetic_order": "none"}, "notes_on_the_results": {"notes": ["The band edges are HSE06's, by our DFT code, 4.3 eV apart. Aligned by the mean electrostatic potential, HSE06's valence-band top lies 0.74 eV below r²SCAN's, and its conduction-band bottom 0.42 eV above r²SCAN's, whose gap is 3.16 eV with the supercell's settings. Unless it is said below, a deep level stays put while those edges move, so its depth changes by that edge's shift.", "The defect's levels aren't settled, since at a charge of +2 the whole cell rearranged. Started from the same rearrangement, the perfect supercell gains nothing that matters in PBEsol, so the rearrangement is the defect's own, and reaches too far for this cell.", "The study goes on without counting those runs of the defect, so none of the numbers below is settled. As the Fermi level rises through the gap, the defect's charge goes from +1 to 0, then −1, then −2, then −6. (+1/0) lies 1.20 eV above the valence-band top and 3.13 eV below the conduction-band bottom. (0/−1) lies 1.23 eV above the valence-band top and 3.10 eV below the conduction-band bottom. (−1/−2) lies 1.81 eV above the valence-band top and 2.51 eV below the conduction-band bottom. (−2/−6) lies 3.87 eV above the valence-band top and 0.45 eV below the conduction-band bottom. It takes more than one electron at once (negative U), and there the charge −3 lies 0.34 eV higher, −4 lies 1.01 eV higher and −5 lies 0.83 eV higher.", "At a charge of −6, one O atom nearby moves 2.2 Å away from the site, and then has 2 Mo at 1.88 to 2.02 Å and 1 O at 2.28 Å. At a charge of −2, with two unpaired electrons and 99% of the atoms' spin on two O, one O atom nearby moves 1.2 Å, and then has 1 O at 1.21 Å. At a charge of −1, with one unpaired electron and 90% of the atoms' spin on two O, one O atom nearby moves 1.3 Å, and then has 1 O at 1.21 Å, while one other O atom moves 0.9 Å towards the site. At a charge of 0, one O atom nearby moves 1.9 Å, into the empty site, and then has 2 O at 1.38 to 1.43 Å, while one other O atom moves 1.2 Å, and 4 atoms have between them formed 3 O–O bonds of 1.38 to 1.48 Å. At a charge of +1, with one unpaired electron and 77% of the atoms' spin on three O, one O atom nearby moves 1.8 Å, into the empty site, and then has 2 O at 1.31 to 1.53 Å, while one other O atom moves 1.2 Å, and 4 atoms have between them formed 3 O–O bonds of 1.31 to 1.53 Å.", "Formation energy, not settled: 2.09 eV with the Fermi level in mid-gap (2.17 eV at the valence-band top and −4.02 eV at the conduction-band bottom), with a chemical potential, counted from the element at 0 K, of −8.14 eV for Mo, in equilibrium with solid Mo₉O₂₆ from the Materials Project. By these energies the crystal can't form from O₂ at 1000 K and 1 bar (−1.10 eV for O), so, of the growths that its competing phases allow, the one that needs the least of that gas is taken, whether or not it is the best. Where the energy is below zero, the defect would form until it had moved the Fermi level. These energies put the crystal 11 meV per atom above its competing phases of other formulas, which is within the functional's error, so it is taken as level with them, which narrows the chemical potentials' range or fixes them.", "At a charge of −1 the defect can capture an electron from the conduction-band bottom, which frees 2.51 eV. Its luminescence isn't settled, since its levels aren't, so these numbers are only for information. The atoms then move, by 5.8 amu^½ Å in mass-weighted distance, and give 2.60 eV to phonons, which is more than that, so it gives off no light. Of that relaxation, 0.19 eV is the correction for the cell's size, mostly for the ions' polarisation beyond it. The motion and its forces are only those within the cell. By the forces that set off that motion, the phonons' mean energy is 33 meV, and so the Huang–Rhys factor is 79. The two states' parabolas cross 0.00 eV up, which is the classical barrier to capture without light. Any error in HSE06's gap passes into these energies.", "At a charge of +2 at least one starting structure didn't settle, or rearranged the whole cell, and is left out. At a charge of −4 or above, the vacancy's holes can bond the anions around it in many ways. So further starting structures brought those anions together, or moved one towards the empty site. The most promising new structures, if any, were also relaxed in r²SCAN, and count where it finds them clearly lower. A still lower one isn't ruled out. At a charge of −6 the correction for the cell's size is 4.2 eV. It takes the charge as a point, and hasn't been tested here at so high a charge, so what rests on that state is less sure than usual.", "These further numbers aren't settled. Another state at a charge of +2 isn't counted, since the whole cell rearranged. If it is counted, then by r²SCAN's own states, at +2, +1, 0, −1, −2, −3, −4, −5 and −6, (+2/−1) lies 1.27 eV above the valence-band top.", "The remaining notes are on the crystal's structure and ground state.", "The crystal lies 45 meV per atom above another structure of this formula, one from the Materials Project in space group P2_1/c.", "Another structure of this formula, a measured one (COD 9014987) in space group Pnma, lies 17 meV per atom below the crystal."], "on_the_method": {"known_error": "This sort of defect wasn't checked systematically, but donors' levels deeper than 0.1 eV were 0.4 eV from measured ones on average, and anion vacancies' 0.6 eV; formation energies were 0.5 eV off for Schottky and Frenkel pairs, nearly all in halides, and a like calculation of neutral oxygen vacancies was 0.8 eV off."}}, "run_times": {"this_property": ["Our DFT code, r²SCAN single point (24 atoms, 54 k-points): 16 s on 4 vCPUs (Intel Xeon).", "Our DFT code, HSE06 single point with band energies, 2 runs (24 atoms, 20 k-points): 56 s (bands at 1 k-point) and 1.8 min (bands at 2 k-points) on 16 vCPUs (Intel Xeon).", "Our DFT code, r²SCAN single point with band energies (24 atoms, 72 k-points, bands at 4 k-points): 12 s on 4 vCPUs (Intel Xeon).", "Our DFT code, r²SCAN DFPT Γ-point phonons, permittivity and Born charges with their ground state (24 atoms, 54 k-points, further k-points of its own for the field's response): 58 s on 16 vCPUs (AMD EPYC).", "pydefect, finite-size charge corrections, 74 runs: 1 to 3 s each on 4 vCPUs, summing to 2.4 min.", "Its runs, timed or not, include those on the perfect crystal, and any on an element, but not those behind its hull of competing phases."]}}